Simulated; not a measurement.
{"material": "amorphous SiO₂/largely crystalline HfO₂ with an oxide layer of 50% Nd and 50% P", "family": "dipole layers between amorphous silica and largely crystalline hafnia", "design": {"dopant": "Nd", "codopant": "P", "share": 50}, "added_cations_1e14_per_cm2": {"Nd": 3.63, "P": 3.63}, "method": "Learned potentials made this structure. NEP89 quenched the two films, and PET-MAD relaxed them, and then, with every mass set to 25 u, melted the middle of the stack at 5000 K, held it at 3200 K for 4.5 ps, cooled it to 1400 K in 9 ps and then to 100 K, and relaxed it. r²SCAN in our DFT code at 500 eV (PAW, Γ point, dipole correction) then relaxed it for up to 12 steps, towards 0.12 eV/Å. Atoms tagged 0 stayed where the potentials put them, and those tagged 2 moved as one body. The undoped stacks' and crystalline oxides' values were calculated beforehand in our DFT code, with the same PAW files. A threshold shift is the vacuum step of a blank, which is the same stack with a layer of HfO₂, less this stack's. The learned potential is poor for open 4f shells, so it melted La in place of Nd, and only the DFT relaxation tells the two apart. There Nd is trivalent, with its 4f electrons held in the core, so their levels are left out of the gap. In trials with P alone, no chain of bonds joined the silica to the hafnia in 3 of 16 cells. The shift of such a cell is that of two separate faces with the oxide between them, and not of a bonded gate stack.", "check_against_measurements": "This method missed its check: for six elements, differences between mean shifts were 0.32 V off, where 0.25 was allowed and predicting no change gives 0.44. That supports a large change's direction, and not its size. The other quantities are unchecked. No measured shift was compared for Nd. No measured shift was compared for P.", "limits": "There is no silicon channel, gate metal or fixed charge, and the layer was put at the interface by hand. The potentials have no explicit long-range electrostatics. PET-MAD's energies favour large dipoles more than r²SCAN's do, so it probably exaggerates differences between layers. The slab's free faces can set its gap. The melt's height is fixed by an assumed volume for each oxide, which the added thickness mostly repeats.", "note": "This is one small glass. Its step scatters from glass to glass by 0.6 to 1.2 V, depending on the layer, so only the mean of many is a prediction. A state's shares are as our DFT code divides it among the atoms, and another division would give other shares.", "caution": "Some of these results are doubtful; see the notes after them.", "zero_of_the_shifts": "The blank only adds HfO₂ to HfO₂, which should shift nothing, yet its vacuum step lies 0.26 ± 0.05 V from that of the stack with no layer, for an unknown cause. So the zero of these shifts is unsure by about that much, and those from the blank were mostly more negative than the measured ones.", "threshold_shift_of_all_cells_V": {"mean": -0.519, "standard_error": 0.081, "cells": 128, "mean_from_the_stack_with_no_layer": -0.254}, "r2SCAN": {"vacuum_step_hafnia_less_silica_eV": -2.044, "slab_gap_eV": 3.686, "highest_filled_state_shares": {"O": 0.95, "Si": 0.0, "Hf": 0.02, "Nd": 0.03, "P": 0.0}, "lowest_empty_state_shares": {"O": 0.4, "Si": 0.0, "Hf": 0.6, "Nd": 0.0, "P": 0.0}, "threshold_shift_V": 0.368, "largest_force_left_eV_per_angstrom": 0.093, "dopants": {"Nd": {"effective_coordination_number": 5.19, "oxygen_bond_angstrom": 2.371, "share_of_its_oxygens_on_Si": 0.2, "share_of_its_oxygens_on_Hf": 0.55}, "P": {"effective_coordination_number": 3.94, "oxygen_bond_angstrom": 1.542, "share_of_its_oxygens_on_Si": 0.06, "share_of_its_oxygens_on_Hf": 0.62}}, "Si_O_Si_bridges": 46, "oxygens_on_one_Si": 4, "O_O_bonds": 0}, "structure_from_the_learned_potentials": {"cell_angstrom": [10.5, 10.5, 30.0], "elements": "O O O O Si O O Si Si Si O O Si O O O O Si Si O O O O O Si Si O Si O O O O O Si Si Si O Si Si Si Si O O O O O O Si O O O O O O O O O O Si Si Si O O Si O O Si O O O Si O O O Hf O O Hf O O O Hf O O Hf O Hf Hf O O O O Hf Hf Hf O O O Hf Hf O O O O O O O Hf Hf Hf Hf O O Hf Hf O O O O Hf O O Hf Hf O Hf O Hf O O O Hf O O O O O O Hf O O O O O Nd P O O O O Nd O Nd Nd O O O O P O P O O O O O P O", "tags": "010010111110011101101110100110101000000001110010011010100001000001101110212112121222212221121112211222222211111112221111121121121212121222221211111111111111111111111111", "positions_angstrom": [[6.782, 2.084, 7.482], [8.996, 8.086, 11.823], [2.41, 1.189, 8.279], [6.141, 0.869, 5.242], [1.063, 6.47, 11.309], [6.708, 7.78, 6.51], [4.363, 7.711, 12.201], [0.075, 0.989, 11.421], [9.532, 6.386, 9.133], [5.814, 8.452, 12.492], [2.56, 3.293, 12.27], [4.824, 8.987, 5.363], [7.979, 6.825, 6.928], [4.952, 2.17, 11.931], [4.831, 6.065, 9.902], [0.246, 7.012, 10.026], [10.348, 5.186, 8.164], [2.507, 0.354, 9.665], [8.128, 6.686, 11.719], [9.706, 1.882, 7.884], [1.495, 1.05, 10.686], [6.219, 8.479, 14.025], [8.492, 5.909, 10.302], [5.014, 4.557, 7.679], [5.251, 0.769, 11.103], [10.426, 5.354, 6.548], [1.465, 5.712, 6.097], [0.978, 3.663, 12.514], [2.139, 9.322, 9.307], [2.702, 5.34, 8.374], [10.476, 2.409, 12.204], [10.083, 3.88, 5.992], [0.83, 4.038, 14.065], [9.359, 0.531, 8.719], [7.016, 2.098, 5.869], [4.957, 0.007, 5.97], [5.346, 5.989, 5.42], [6.513, 0.741, 8.339], [1.21, 9.049, 8.002], [5.143, 7.518, 6.03], [9.977, 2.309, 6.338], [6.663, 7.373, 11.593], [8.341, 5.719, 12.982], [0.526, 4.966, 11.647], [9.336, 6.486, 6.053], [7.905, 10.429, 8.357], [3.895, 0.294, 10.412], [2.366, 6.455, 7.247], [0.948, 1.643, 6.003], [5.81, 10.008, 11.942], [6.213, 1.155, 9.866], [7.331, 5.355, 7.118], [0.019, 10.19, 12.383], [8.602, 1.874, 5.529], [3.929, 3.608, 9.965], [1.222, 7.476, 7.793], [6.362, 3.542, 5.469], [3.753, 7.246, 6.893], [2.174, 0.802, 6.683], [4.189, 6.332, 11.386], [5.979, 4.816, 6.399], [10.334, 9.829, 8.278], [5.356, 10.391, 7.568], [4.13, 4.898, 8.995], [1.809, 9.721, 6.655], [2.617, 6.271, 11.049], [4.025, 3.461, 11.575], [3.577, 0.885, 5.863], [9.419, 0.868, 10.298], [4.522, 4.91, 12.225], [10.202, 8.641, 12.709], [8.545, 7.534, 8.248], [7.62, 5.598, 22.931], [0.606, 7.917, 18.455], [2.369, 6.718, 23.228], [0.631, 5.607, 19.495], [8.652, 8.824, 16.451], [9.371, 1.466, 23.229], [9.848, 9.455, 20.642], [7.618, 8.125, 22.739], [7.455, 5.547, 18.369], [4.119, 4.134, 24.328], [4.11, 2.877, 22.745], [5.869, 8.09, 24.691], [2.368, 1.469, 23.229], [9.302, 6.667, 21.15], [5.871, 6.716, 23.223], [4.118, 9.383, 24.326], [2.372, 5.284, 24.758], [1.368, 0.524, 18.356], [4.014, 4.832, 17.456], [0.616, 8.124, 22.742], [7.794, 9.351, 20.795], [4.094, 8.123, 20.523], [4.53, 3.409, 20.786], [5.872, 5.282, 24.752], [0.617, 2.875, 22.747], [5.816, 1.751, 21.154], [5.368, 0.427, 19.294], [5.87, 1.467, 23.228], [9.37, 2.839, 24.7], [2.366, 8.091, 24.697], [5.869, 0.031, 24.754], [2.37, 0.033, 24.756], [4.118, 0.352, 22.936], [7.618, 2.874, 22.744], [2.658, 4.093, 20.466], [6.416, 2.224, 16.189], [7.672, 2.448, 20.53], [0.738, 0.574, 20.32], [7.434, 6.127, 20.355], [5.519, 3.696, 15.318], [6.18, 0.534, 17.505], [0.619, 9.38, 24.327], [7.62, 9.379, 24.325], [9.37, 0.029, 24.756], [7.473, 0.559, 19.758], [8.831, 4.194, 19.886], [5.756, 6.839, 21.185], [0.736, 6.009, 17.508], [0.507, 2.628, 19.585], [7.62, 0.35, 22.938], [2.095, 9.267, 17.845], [0.74, 4.077, 20.798], [9.368, 8.088, 24.694], [0.593, 7.702, 20.461], [2.284, 1.383, 21.182], [7.621, 4.133, 24.324], [6.322, 4.234, 20.58], [9.368, 5.282, 24.754], [9.484, 4.506, 17.376], [0.62, 4.131, 24.331], [2.388, 6.95, 21.159], [5.868, 2.842, 24.696], [7.539, 2.987, 18.199], [0.62, 0.348, 22.936], [0.621, 5.597, 22.938], [2.368, 2.841, 24.701], [9.371, 6.716, 23.225], [4.111, 8.127, 22.742], [9.384, 1.606, 21.182], [4.118, 5.6, 22.937], [2.969, 1.432, 14.4], [4.06, 9.411, 18.76], [9.107, 4.471, 14.713], [4.074, 6.338, 17.615], [4.331, 6.69, 19.095], [5.642, 9.505, 20.791], [10.131, 6.831, 15.964], [5.332, 0.697, 15.071], [6.258, 8.968, 16.173], [1.981, 9.248, 20.151], [2.353, 2.82, 18.165], [3.363, 3.907, 14.986], [7.568, 7.944, 19.534], [4.386, 2.222, 19.206], [2.64, 6.972, 17.29], [0.922, 7.587, 12.492], [9.939, 8.399, 15.794], [9.746, 8.606, 14.262], [3.82, 0.826, 15.486], [3.371, 10.019, 16.164], [0.719, 9.114, 16.203], [3.862, 1.972, 16.572], [1.581, 4.441, 16.679], [8.087, 2.56, 15.327], [8.343, 4.303, 18.358], [5.063, 7.018, 16.69]]}, "structure_after_r2SCAN": {"cell_angstrom": [10.5, 10.5, 30.0], "elements": "O O O O Si O O Si Si Si O O Si O O O O Si Si O O O O O Si Si O Si O O O O O Si Si Si O Si Si Si Si O O O O O O Si O O O O O O O O O O Si Si Si O O Si O O Si O O O Si O O O Hf O O Hf O O O Hf O O Hf O Hf Hf O O O O Hf Hf Hf O O O Hf Hf O O O O O O O Hf Hf Hf Hf O O Hf Hf O O O O Hf O O Hf Hf O Hf O Hf O O O Hf O O O O O O Hf O O O O O Nd P O O O O Nd O Nd Nd O O O O P O P O O O O O P O", "tags": "010010111110011101101110100110101000000001110010011010100001000001101110212112121222212221121112211222222211111112221111121121121212121222221211111111111111111111111111", "positions_angstrom": [[6.782, 2.084, 7.482], [8.955, 8.133, 11.73], [2.41, 1.189, 8.279], [6.141, 0.869, 5.242], [1.023, 6.425, 11.306], [6.708, 7.78, 6.51], [4.318, 7.742, 12.173], [0.113, 0.958, 11.406], [9.518, 6.38, 9.138], [5.76, 8.473, 12.516], [2.55, 3.369, 12.315], [4.824, 8.987, 5.363], [7.979, 6.825, 6.928], [4.919, 2.166, 11.927], [4.795, 6.095, 9.888], [0.235, 7.008, 10.026], [10.348, 5.186, 8.164], [2.525, 0.345, 9.656], [8.12, 6.707, 11.724], [9.706, 1.882, 7.884], [1.533, 1.063, 10.681], [6.067, 8.548, 14.068], [8.461, 5.921, 10.305], [5.014, 4.557, 7.679], [5.252, 0.778, 11.093], [10.426, 5.354, 6.548], [1.465, 5.712, 6.097], [0.938, 3.654, 12.474], [2.14, 9.317, 9.306], [2.702, 5.34, 8.374], [10.498, 2.355, 12.22], [10.083, 3.88, 5.992], [0.748, 4.104, 14.009], [9.359, 0.531, 8.719], [7.016, 2.098, 5.869], [4.957, 0.007, 5.97], [5.346, 5.989, 5.42], [6.513, 0.741, 8.339], [1.21, 9.049, 8.002], [5.143, 7.518, 6.03], [9.977, 2.309, 6.338], [6.63, 7.347, 11.695], [8.429, 5.796, 13.009], [0.486, 4.905, 11.55], [9.336, 6.486, 6.053], [7.905, 10.429, 8.357], [3.922, 0.274, 10.378], [2.366, 6.455, 7.247], [0.948, 1.643, 6.003], [5.815, 10.016, 11.93], [6.22, 1.17, 9.863], [7.331, 5.355, 7.118], [0.088, 10.138, 12.336], [8.602, 1.874, 5.529], [3.919, 3.621, 9.982], [1.222, 7.476, 7.793], [6.362, 3.542, 5.469], [3.753, 7.246, 6.893], [2.174, 0.802, 6.683], [4.172, 6.341, 11.385], [5.979, 4.816, 6.399], [10.334, 9.829, 8.278], [5.356, 10.391, 7.568], [4.13, 4.898, 8.995], [1.809, 9.721, 6.655], [2.587, 6.253, 11.105], [4.019, 3.484, 11.598], [3.577, 0.885, 5.863], [9.444, 0.856, 10.299], [4.542, 4.931, 12.215], [10.148, 8.625, 12.667], [8.545, 7.534, 8.248], [7.249, 5.974, 22.922], [0.296, 8.183, 18.454], [1.997, 7.093, 23.219], [0.253, 5.893, 19.568], [8.33, 8.995, 16.299], [8.999, 1.841, 23.22], [9.468, 9.804, 20.598], [7.247, 8.5, 22.73], [7.12, 5.827, 18.332], [3.747, 4.509, 24.319], [3.739, 3.252, 22.736], [5.498, 8.465, 24.682], [1.997, 1.844, 23.22], [8.882, 7.077, 21.132], [5.499, 7.091, 23.214], [3.747, 9.758, 24.317], [2.0, 5.659, 24.749], [1.105, 0.814, 18.287], [3.694, 5.082, 17.415], [0.244, 8.499, 22.733], [7.424, 9.629, 20.78], [3.766, 8.404, 20.5], [4.164, 3.712, 20.738], [5.501, 5.657, 24.743], [0.246, 3.25, 22.738], [5.449, 2.083, 21.156], [5.035, 0.699, 19.258], [5.499, 1.842, 23.219], [8.998, 3.214, 24.691], [1.995, 8.466, 24.688], [5.498, 0.406, 24.746], [1.999, 0.408, 24.747], [3.747, 0.727, 22.927], [7.247, 3.249, 22.735], [2.288, 4.346, 20.329], [6.244, 2.432, 16.159], [7.309, 2.768, 20.512], [0.384, 0.864, 20.231], [7.057, 6.45, 20.301], [5.226, 3.794, 15.351], [5.902, 0.727, 17.513], [0.248, 9.755, 24.318], [7.248, 9.754, 24.316], [8.999, 0.404, 24.747], [7.128, 0.875, 19.794], [8.487, 4.52, 19.891], [5.413, 7.18, 21.183], [0.458, 6.239, 17.578], [0.122, 2.903, 19.38], [7.248, 0.725, 22.929], [1.771, 9.531, 17.787], [0.362, 4.219, 20.722], [8.997, 8.463, 24.685], [0.229, 8.013, 20.456], [1.834, 1.805, 21.153], [7.25, 4.508, 24.315], [5.943, 4.561, 20.537], [8.997, 5.657, 24.745], [9.17, 4.788, 17.392], [0.248, 4.506, 24.322], [2.045, 7.305, 21.145], [5.497, 3.217, 24.687], [7.229, 3.271, 18.206], [0.248, 0.723, 22.928], [0.25, 5.972, 22.929], [1.997, 3.216, 24.692], [9.0, 7.091, 23.216], [3.739, 8.502, 22.733], [9.069, 2.037, 21.164], [3.747, 5.976, 22.928], [2.767, 1.62, 14.358], [3.704, 9.666, 18.777], [9.15, 4.664, 14.798], [3.768, 6.586, 17.614], [4.015, 6.908, 19.108], [5.287, 9.822, 20.795], [9.879, 7.012, 15.99], [5.072, 0.849, 15.132], [5.964, 9.175, 16.161], [1.576, 9.599, 20.156], [2.06, 3.06, 18.158], [3.038, 4.009, 15.02], [7.148, 8.269, 19.466], [4.066, 2.494, 19.18], [2.33, 7.222, 17.317], [0.812, 7.489, 12.54], [9.656, 8.563, 15.729], [9.576, 8.669, 14.187], [3.548, 1.003, 15.491], [3.076, 10.182, 16.127], [0.39, 9.334, 16.177], [3.461, 2.131, 16.585], [1.241, 4.658, 16.673], [7.915, 2.858, 15.358], [8.02, 4.597, 18.356], [4.766, 7.304, 16.734]]}, "notes_on_the_results": {"known_limit": "Where our DFT code holds a lanthanide's 4f shell in the core, it uses pslibrary's PAW files with an added f projector. That projector was set by agreement with VASP, so a repeat in VASP isn't wholly independent. "}, "run_times": ["melt and quench of 2 cells with the learned potential PET-MAD, 64 runs (168 atoms): 2,090 to 5,038 s each on 4 vCPUs (AMD EPYC, Intel Xeon).", "r²SCAN relaxation in our DFT code, 128 runs (168 atoms): 156 to 801 s each on 16 vCPUs (AMD EPYC, Intel Xeon).", "HSE06 single point in our DFT code, 4 runs (168 atoms): 459 to 855 s each on 16 vCPUs (AMD EPYC, Intel Xeon)."]}